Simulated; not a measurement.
{"title": "SnCl₂(g) + H* → SnHCl₂*, at a surface Si atom on H-covered Si(111)", "sort": "insertion in a surface bond", "process": "epitaxy on Si from the vapour, or its doping, pretreatment or contamination", "equation": "SnCl₂(g) + H* → SnHCl₂*", "surface": "H-covered Si(111): unreconstructed. Each dangling bond bears H. The site is a surface Si atom. In the equation, * marks a group on the surface.", "molecules": ["tin dichloride"], "series": [{"series": "insertion in a surface bond, as the reaction changes (crystal: Si; face: (111); cover of the other sites: H; at a surface Si atom)", "what_changes": "the reaction", "here": "SnCl₂(g) + H* → SnHCl₂*"}, {"series": "insertion in a surface bond, as the face changes (reaction: SnCl₂(g) + H* → SnHCl₂*; crystal: Si; cover of the other sites: H; at a surface Si atom)", "what_changes": "the face", "here": "(111)"}, {"series": "insertion in a surface bond, as the crystal changes (reaction: SnCl₂(g) + H* → SnHCl₂*; face: (111); cover of the other sites: H)", "what_changes": "the crystal", "here": "Si, at a surface Si atom"}], "method": {"slab": "The slab has 8 atomic layers, and was built at the bulk's r²SCAN+rVV10 lattice constants. Its lowest two layers are held, as is the underside's ending of H. The top's reconstruction and cover were chosen, and weren't tested against others. For this record DFT relaxed all but the 27 held atoms of the slab's 90 (Si₇₂H₁₈), in a periodic cell of 11.53 by 11.53 Å at 120° (1.15 nm²) that is 27.5 Å high. Any DFT that went into making the slab beforehand, as for its lattice constants, was done in our DFT code, another plane-wave PAW code.", "dft": "Plane-wave PAW DFT in VASP 6.6.1, with a cutoff of 500 eV, a 2×2 mesh of k-points shifted from Γ by 0.5 and 0.5 of a step, Gaussian smearing of 0.02 eV and a dipole correction. Each gas is one molecule in a box, at the same cutoff. The PAW datasets are VASP's Cl_h, H_GW, Si and Sn_d, whose projectors are applied in real space on slabs. Structures were converged on r²SCAN+rVV10's own forces, to 0.03 eV/Å unless a doubt says otherwise, by our optimiser, in which a learned potential only chooses the next point. Each energy is then a single point from a fresh start, with its total moment held at a whole number. Where a closed shell on a slab had orbitals that polarise easily, or a narrow gap, a start with opposed moments was tried too, and a triplet if that won, if the gap was narrow or, in r²SCAN+rVV10, if one atom had filled and empty levels close together. A molecule with a small gap was tried at other total moments. Other methods began from r²SCAN+rVV10's moments, and on a slab kept an open shell's total. The lowest state is given, and that search can miss a lower one. The values in HSE06-D3(BJ), rev-vdW-DF2 and RPBE are such single points on r²SCAN+rVV10's structures, and not those methods' own minima or saddles. RPBE has no dispersion term, so can put a state that dispersion binds, as it does a large adsorbed molecule, far too high. Short launches in RPBE start each run, seed its spins, and print the charges of r²SCAN+rVV10's orbitals, which they then hold still. Their energies and forces, of which VASP can warn, aren't used.", "search": "Paths were searched with the potential PET-MAD (PET-MAD-S 1.6, learned from r²SCAN without spin), with D3(BJ) added. From 1 choice of reacting atoms it relaxed 111 poses with the bonds half made, tried to climb from 19 of them to saddles, and drove the bonds from 10 other starts, and found 21 paths, repeats included. 2 of the lowest paths were then tried in DFT. The record gives one that runs downhill from the gas if there is one, and otherwise the lowest, preferring those without side reactions. Each saddle has a negative curvature in DFT, and was followed down on both sides. A lower path, or another reaction altogether, may exist. Any barrier between the gas and the path's start wasn't searched for in DFT.", "clusters": "A value “on a cluster” is the slab's in HSE06-D3(BJ), plus the named method's less HSE06-D3(BJ)'s on H10Cl2Si4Sn, which is cut from each structure around the reacting atoms, with H on its 9 cut bonds. A gas is its own cluster. Those runs are PySCF's, all-electron and scalar-relativistic (X2C), with density fitting and no counterpoise correction. The functionals are in x2c-TZVPPall with added diffuse functions, and the VV10 and rVV10 terms are evaluated on densities that were converged without them. CCSD(T) is on restricted Hartree–Fock orbitals in x2c-TZVPPall, with a frozen core, and without the empty natural orbitals that MP2 and HSE06 hardly fill. MP2 adds those orbitals and the step to x2c-QZVPPall with diffuse functions, without extrapolating. Whatever the cluster leaves out, such as most of a molecule's binding by dispersion, stays the hybrid's. As a test of the cut, the change from r²SCAN+rVV10 to HSE06-D3(BJ) in the barrier differs by 0.00 eV between cluster and slab, or 0% of that value. In six other cases, ωB97M-V's values on a cluster lay a mean 0.07 eV (6%) from its values on the whole slab in our DFT code, mostly binding more, and 0.19 eV (25%) for one adsorption.", "zero_point_terms": "They are harmonic, from the vibrations of 8 atoms at and around the reacting bonds, with all the others held. Each is for r²SCAN+rVV10's own states, and needn't suit a method whose value is between others. DFT's are from central differences of 0.03 Å, which soften the turning of an X–H, so that a free H₂'s or HF's reads up to about 200i cm⁻¹. "}, "known_errors": ["This sort of step hasn't been checked against measurements. Where 17 of our saddles' energies from the gas were set against experiments, mostly for small molecules on silicon and metals, r²SCAN+rVV10 was off by 0.38 eV on average (70% of their mean size), and too low in 16. On the same structures the error was 0.30 eV (55%) in rev-vdW-DF2, 0.28 eV (51%) in RPBE. These checks, and any counts of repeated searches, are from calculations in our DFT code, another code. On our DFT code's structures for 81 cases, VASP's barriers and energies differed from that code's by a mean 0.016 eV in r²SCAN+rVV10 (1.4% of their mean size), by 0.009 eV or less in HSE06-D3(BJ) and RPBE (under 1%), and by 0.031 eV in rev-vdW-DF2 (3%). In the 38 quickest of 64 cases that were repeated whole, r²SCAN+rVV10's values differed by a median 0.013 eV (1%). But three of those searches ended with another path or site, and had values up to fourfold, or 1.5 eV, apart.", "In 94 random steps of this kind, a second search with two to four times the tries found a path more than 0.1 eV lower, or one with no barrier, in 6, where barriers averaged 1.0 eV. Six slower ones hadn't ended, and neither search can find a mechanism that wasn't among its routes.", "In our DFT code, a finer k-mesh moved barriers and reaction energies by under 0.01 eV on average (under 1%), and by 0.17 eV at most.", "Energies are electronic ones, extrapolated to no smearing, with no zero-point, thermal or entropy terms and no spin–orbit coupling. They hold for this slab and coverage, and the slab's size wasn't varied for this case."], "reacting_bonds": {"site_and_mechanism": "the Sn atom enters the Si–H bond", "bonds_to_form": ["Sn91–Si5", "Sn91–H89"], "bonds_to_break": ["Si5–H89"]}, "outcome": "One saddle was found on the path.", "values": [{"quantity": "barrier", "definition": "The energy of the saddle less that of the path's start.", "eV": {"r²SCAN+rVV10": 1.43, "CCSD(T) on a cluster": 1.55, "HSE06-D3(BJ)": 1.47, "rev-vdW-DF2": 1.46, "RPBE": 1.65, "ωB97M-V on a cluster": 1.57}, "agreement": "The slab's 3 methods with dispersion span 0.04 eV, or 3% of r²SCAN+rVV10's value.", "zero_point_term_to_add_eV": {"r²SCAN+rVV10": -0.04}}, {"quantity": "saddle's energy from the gas", "definition": "The energy of the saddle less that of the reactants apart. It's negative where the saddle lies below the gas's level.", "eV": {"r²SCAN+rVV10": 0.96, "CCSD(T) on a cluster": 1.01, "HSE06-D3(BJ)": 0.81, "rev-vdW-DF2": 0.99, "RPBE": 1.71, "ωB97M-V on a cluster": 1.03}, "agreement": "The slab's 3 methods with dispersion agree on the sign, and span 0.18 eV, or 19% of r²SCAN+rVV10's value. RPBE, without dispersion, has the same sign as r²SCAN+rVV10.", "zero_point_term_to_add_eV": {"r²SCAN+rVV10": -0.04}}, {"quantity": "reverse barrier", "definition": "The energy of the saddle less that of the path's end.", "eV": {"r²SCAN+rVV10": 1.43, "CCSD(T) on a cluster": 1.54, "HSE06-D3(BJ)": 1.51, "rev-vdW-DF2": 1.27, "RPBE": 1.31, "ωB97M-V on a cluster": 1.57}, "agreement": "The slab's 3 methods with dispersion span 0.24 eV, or 17% of r²SCAN+rVV10's value.", "zero_point_term_to_add_eV": {"r²SCAN+rVV10": -0.05}}, {"quantity": "largest rise", "definition": "Each method's own largest rise from one state to a later one, between the reactants and the products, among the states that it calculated. In r²SCAN+rVV10 it's from the path's start to the saddle.", "eV": {"r²SCAN+rVV10": 1.43, "CCSD(T) on a cluster": 1.55, "HSE06-D3(BJ)": 1.47, "rev-vdW-DF2": 1.46, "RPBE": 1.71, "ωB97M-V on a cluster": 1.57}, "agreement": "The slab's 3 methods with dispersion span 0.04 eV, or 3% of r²SCAN+rVV10's value.", "zero_point_term_to_add_eV": {"r²SCAN+rVV10": -0.04}}, {"quantity": "adsorption energy", "definition": "The energy of the path's start less that of the reactants apart. It's negative where the gas binds, before it reacts. Only places near the reacting sites were searched.", "eV": {"r²SCAN+rVV10": -0.47, "CCSD(T) on a cluster": -0.54, "HSE06-D3(BJ)": -0.66, "rev-vdW-DF2": -0.47, "RPBE": 0.06, "ωB97M-V on a cluster": -0.54}, "agreement": "The slab's 3 methods with dispersion agree on the sign, and span 0.19 eV, or 40% of r²SCAN+rVV10's value. RPBE, without dispersion, has the opposite sign to r²SCAN+rVV10.", "zero_point_term_to_add_eV": {"r²SCAN+rVV10": -0.01}}, {"quantity": "reaction energy", "definition": "The energy of the path's end less that of the reactants apart. It's negative where the step releases energy. The product is the minimum in which this path ends, and may not be the lowest.", "eV": {"r²SCAN+rVV10": -0.47, "CCSD(T) on a cluster": -0.53, "HSE06-D3(BJ)": -0.7, "rev-vdW-DF2": -0.28, "RPBE": 0.39, "ωB97M-V on a cluster": -0.55}, "agreement": "The slab's 3 methods with dispersion agree on the sign, and span 0.42 eV, or 89% of r²SCAN+rVV10's value. RPBE, without dispersion, has the opposite sign to r²SCAN+rVV10.", "zero_point_term_to_add_eV": {"r²SCAN+rVV10": 0.0}}], "rate_constants": {"about": "log₁₀ of rates in s⁻¹ over one saddle at one site, by harmonic transition-state theory. Each takes its method's energies, and r²SCAN+rVV10's quantum vibrations of the atoms that the zero-point terms cover, with those under 50 cm⁻¹ raised to that. The spread is that of the methods with dispersion. It isn't the whole error, since tunnelling, other paths, anharmonic motion and the other atoms' entropy are left out. None is given where a barrier is too low for the theory, or from a molecule that the method binds by under 3kT. They haven't been checked against measurements, and aren't rates of growth or etching.", "tables": [{"of": "From the gas over the saddle. It's for a free site and an ideal gas at 1 Torr, and holds while adsorbed molecules mostly desorb again. None is given where they would mostly fill the site.", "rates": [{"celsius": 400, "log10_per_second": {"r²SCAN+rVV10": -6.3, "CCSD(T) on a cluster": -6.7, "HSE06-D3(BJ)": -5.2, "rev-vdW-DF2": -6.5, "RPBE": -11.9, "ωB97M-V on a cluster": -6.8}, "spread_in_decades": 1.6}, {"celsius": 600, "log10_per_second": {"r²SCAN+rVV10": -4.5, "CCSD(T) on a cluster": -4.8, "HSE06-D3(BJ)": -3.6, "rev-vdW-DF2": -4.7, "RPBE": -8.8, "ωB97M-V on a cluster": -4.9}, "spread_in_decades": 1.3}, {"celsius": 800, "log10_per_second": {"r²SCAN+rVV10": -3.3, "CCSD(T) on a cluster": -3.6, "HSE06-D3(BJ)": -2.6, "rev-vdW-DF2": -3.5, "RPBE": -6.8, "ωB97M-V on a cluster": -3.6}, "spread_in_decades": 1.0}, {"celsius": 1000, "log10_per_second": {"r²SCAN+rVV10": -2.5, "CCSD(T) on a cluster": -2.7, "HSE06-D3(BJ)": -1.9, "rev-vdW-DF2": -2.6, "RPBE": -5.4, "ωB97M-V on a cluster": -2.7}, "spread_in_decades": 0.8}]}, {"of": "From the path's start over the saddle. The molecule can desorb instead, so this doesn't rank gases by how readily they react.", "rates": [{"celsius": 400, "log10_per_second": {"r²SCAN+rVV10": 1.7, "CCSD(T) on a cluster": 0.8, "HSE06-D3(BJ)": 1.4, "rev-vdW-DF2": 1.5, "RPBE": null, "ωB97M-V on a cluster": 0.6}, "spread_in_decades": 1.1}, {"celsius": 600, "log10_per_second": {"r²SCAN+rVV10": 4.1, "CCSD(T) on a cluster": 3.4, "HSE06-D3(BJ)": 3.9, "rev-vdW-DF2": 3.9, "RPBE": null, "ωB97M-V on a cluster": 3.3}, "spread_in_decades": 0.8}, {"celsius": 800, "log10_per_second": {"r²SCAN+rVV10": 5.6, "CCSD(T) on a cluster": 5.0, "HSE06-D3(BJ)": 5.4, "rev-vdW-DF2": 5.5, "RPBE": null, "ωB97M-V on a cluster": 4.9}, "spread_in_decades": 0.7}, {"celsius": 1000, "log10_per_second": {"r²SCAN+rVV10": 6.6, "CCSD(T) on a cluster": 6.2, "HSE06-D3(BJ)": 6.5, "rev-vdW-DF2": 6.5, "RPBE": null, "ωB97M-V on a cluster": 6.1}, "spread_in_decades": 0.5}]}, {"of": "Backwards from the path's end over the saddle.", "rates": [{"celsius": 400, "log10_per_second": {"r²SCAN+rVV10": 2.2, "CCSD(T) on a cluster": 1.4, "HSE06-D3(BJ)": 1.6, "rev-vdW-DF2": 3.4, "RPBE": 3.1, "ωB97M-V on a cluster": 1.2}, "spread_in_decades": 2.2}, {"celsius": 600, "log10_per_second": {"r²SCAN+rVV10": 4.6, "CCSD(T) on a cluster": 4.0, "HSE06-D3(BJ)": 4.2, "rev-vdW-DF2": 5.6, "RPBE": 5.3, "ωB97M-V on a cluster": 3.8}, "spread_in_decades": 1.8}, {"celsius": 800, "log10_per_second": {"r²SCAN+rVV10": 6.2, "CCSD(T) on a cluster": 5.6, "HSE06-D3(BJ)": 5.8, "rev-vdW-DF2": 6.9, "RPBE": 6.7, "ωB97M-V on a cluster": 5.5}, "spread_in_decades": 1.4}, {"celsius": 1000, "log10_per_second": {"r²SCAN+rVV10": 7.2, "CCSD(T) on a cluster": 6.7, "HSE06-D3(BJ)": 6.9, "rev-vdW-DF2": 7.8, "RPBE": 7.7, "ωB97M-V on a cluster": 6.6}, "spread_in_decades": 1.2}]}]}, "notes": ["HSE06-D3(BJ)'s exact exchange is on VASP's coarser grid (PRECFOCK = Fast). "], "states": {"about": "All of these are r²SCAN+rVV10's, unless a key names another method. An atom's number is its place in the cell, and a bonded neighbour is any atom within about 1.3 times the sum of the covalent radii, which at a saddle can be a mere contact. Energies count from the surface before the step, with any arriving gas far away. An imaginary wavenumber is from DFT's curvature along a direction that the optimiser's model gave, so its size is roughly a lower limit. Stiff vibrations are the harmonic ones above 1300 cm⁻¹, of the atoms around the reacting bonds alone. A slab's gap and edges are those of the whole thin slab at its k-points, surface states and underside included, so they aren't the material's own. Those points omit Γ, so they can overstate even the slab's gap, and serve only to compare states. Where a molecule has no bound empty level, its LUMO is a state of its box. The dipole is the whole cell's, and is positive where its positive end is on top. Bader's charges are left out where their basins were doubtful, and on a slab with covalent bonds between like atoms, where their signs can mislead. Hirshfeld's are on another scale, and are usually several times smaller. ", "in_order": [{"state": "the surface before the step", "is": "a minimum", "lengths_Å": {"Si5–H89": 1.5}, "stiff_vibrations_per_cm": [2145], "bonded_neighbours_Å": {"Si5": "H89 1.50, Si14 2.35, Si18 2.35, Si17 2.35", "H89": "Si5 1.50"}, "hirshfeld_charges_e": {"Si5": 0.06, "H89": -0.07}, "gap_eV": {"r²SCAN+rVV10": 1.26, "HSE06-D3(BJ)": 1.68}, "band_edges_from_the_vacuum_eV": {"r²SCAN+rVV10": {"highest_filled": -5.0, "lowest_empty": -3.74}, "HSE06-D3(BJ)": {"highest_filled": -5.24, "lowest_empty": -3.56}}, "dipole_e_Å": 0.0}, {"state": "the arriving gas", "is": "a molecule of SnCl₂", "bonded_neighbours_Å": {"Sn91": "Cl93 2.37, Cl92 2.37"}, "hirshfeld_charges_e": {"Sn91": 0.47}, "homo_lumo_gap_eV": {"r²SCAN+rVV10": 3.51, "HSE06-D3(BJ)": 4.14}}, {"state": "the path's start", "is": "a minimum", "energy_eV": -0.47, "lengths_Å": {"Sn91–Si5": 3.7, "Sn91–H89": 2.19, "Si5–H89": 1.52}, "stiff_vibrations_per_cm": [1975], "bonded_neighbours_Å": {"Si5": "H89 1.52, Si18 2.34, Si14 2.34, Si17 2.34", "H89": "Si5 1.52, Sn91 2.19", "Sn91": "H89 2.19, Cl92 2.40, Cl93 2.40"}, "hirshfeld_charges_e": {"Si5": 0.07, "H89": -0.09, "Sn91": 0.42}, "gap_eV": {"r²SCAN+rVV10": 1.26, "HSE06-D3(BJ)": 1.68}, "dipole_e_Å": -0.31}, {"state": "the saddle", "is": "a saddle", "energy_eV": 0.96, "lengths_Å": {"Sn91–Si5": 2.63, "Sn91–H89": 1.89, "Si5–H89": 2.08}, "angles_deg": {"H89–Si5–Sn91": 45, "Si5–H89–Sn91": 83}, "imaginary_wavenumber_per_cm": 308, "stiff_vibrations_per_cm": [1364], "bonded_neighbours_Å": {"Si5": "Si14 2.34, Si17 2.34, Si18 2.37, Sn91 2.63", "H89": "Sn91 1.89", "Sn91": "H89 1.89, Cl93 2.36, Cl92 2.36, Si5 2.63"}, "hirshfeld_charges_e": {"Si5": 0.06, "H89": -0.1, "Sn91": 0.33}, "gap_eV": {"r²SCAN+rVV10": 1.19, "HSE06-D3(BJ)": 1.62}, "dipole_e_Å": -0.54}, {"state": "the path's end", "is": "a minimum", "energy_eV": -0.47, "lengths_Å": {"Sn91–Si5": 2.59, "Sn91–H89": 1.71, "Si5–H89": 3.78}, "stiff_vibrations_per_cm": [1904], "bonded_neighbours_Å": {"Si5": "Si14 2.35, Si17 2.35, Si18 2.35, Sn91 2.59", "H89": "Sn91 1.71", "Sn91": "H89 1.71, Cl93 2.35, Cl92 2.35, Si5 2.59"}, "hirshfeld_charges_e": {"Si5": -0.01, "H89": -0.07, "Sn91": 0.41}, "gap_eV": {"r²SCAN+rVV10": 1.26, "HSE06-D3(BJ)": 1.68}, "dipole_e_Å": -0.41}]}, "structures": {"about": "Positions in Å of the reacting groups and the atoms that hold them, with the vacuum along +z. The slab is periodic in its plane, so two bonded atoms may be printed a cell apart. The minima and saddles are r²SCAN+rVV10's.", "the path's start": "Si5 1.93 5.55 17.56; Si14 1.92 3.30 16.90; Si17 -0.02 6.67 16.91; Si18 3.86 6.66 16.87; H89 1.98 5.57 19.08; Sn91 2.37 5.78 21.23; Cl92 1.87 3.44 21.35; Cl93 0.12 6.58 21.35", "the saddle": "Si5 1.88 5.52 17.55; Si14 1.92 3.27 16.89; Si17 -0.04 6.68 16.89; Si18 3.84 6.65 16.88; H89 0.57 4.76 18.98; Sn91 1.84 5.48 20.18; Cl92 2.08 3.48 21.39; Cl93 0.23 6.71 21.39", "the path's end": "Si5 1.92 5.54 17.61; Si14 1.93 3.31 16.89; Si17 -0.01 6.67 16.89; Si18 3.86 6.66 16.92; H89 0.48 4.70 21.01; Sn91 1.78 5.46 20.19; Cl92 3.71 4.44 21.06; Cl93 1.86 7.63 21.08"}, "run_times": ["relaxations with the learned potential PET-MAD and D3(BJ) (90 atoms): 23 s on 8 vCPUs (AMD EPYC).", "search for the step's paths with the learned potential PET-MAD and D3(BJ) (93 atoms): 2,838 s on 16 vCPUs (AMD EPYC).", "single points of a molecule or a capped cluster in HSE06-D3(BJ), ωB97M-V, r²SCAN+rVV10, in a triple-zeta basis, in PySCF, 5 runs (3 to 17 atoms): 37 to 154 s each on 8 vCPUs (AMD EPYC, Intel Xeon).", "CCSD(T) of a molecule or a capped cluster in a triple-zeta basis, with MP2 in a quadruple-zeta one, in PySCF, 2 runs (3 to 14 atoms): 41 to 107 s each on 8 vCPUs (Intel Xeon).", "CCSD(T) of a molecule or a capped cluster in a triple-zeta basis, with MP2 in a quadruple-zeta one, in PySCF, 3 runs (17 atoms): 650 to 662 s each on 16 vCPUs (AMD EPYC)."]}